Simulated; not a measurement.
{"formula": "MgGaAlO4", "space_group": "P4_122", "property": "refractive index and optical absorption", "method": {"name": "r²SCAN by independent particles, moved to HSE06's gap, without excitons, local fields, phonons or spin–orbit coupling", "program": "dft", "known_error": "In our tests on 54 crystals with direct gaps over 1.2 eV, it missed the refractive index measured below the gap by 3% on average, while Abbe numbers were about a quarter too high, and absorption near the edge was often only half the measured."}, "notes": ["The remaining notes are on the crystal's structure and ground state.", "The gap in r²SCAN is typically 20 to 30% too narrow, by our tests."], "values": {"refractive_index_at_long_wavelengths": 1.74, "electronic_permittivity": 3.04, "refractive_index_at_589_nm": 1.76, "birefringence_at_long_wavelengths": 0.001, "birefringence_at_589_nm": 0.001, "abbe_number": 60, "onset_of_direct_absorption_at_1_per_μm_eV": 5.6, "onset_above_band_gap_eV": 0.01, "onset_of_direct_absorption_at_10_per_μm_eV": 6.24, "direct_absorption_at_589_nm_per_μm": 0, "efficiency_of_an_ideal_solar_cell_0.5_μm_thick_by_direct_absorption_percent": 0.0}, "structure": {"cell": {"a": 5.769, "c": 8.107}, "sites": [["Mg", "4a", 0, 0.2483, 0], ["Ga", "4c", 0.254, 0.254, 0.375], ["Al", "4b", 0.5, 0.2478, 0], ["O", "8d", 0.0183, 0.2653, 0.7474], ["O", "8d", 0.2648, 0.4854, 0.985]], "relaxed_in": "r²SCAN", "starting_structure": "a calculated one from the Open Quantum Materials Database"}, "ground_state": {"method": "r²SCAN", "program": "dft", "energy_above_hull_meV_per_atom": 0, "magnetic_order": "none"}, "notes_on_the_results": {"notes": ["Every transition is moved up by 1.09 eV, which makes the least direct gap 5.60 eV, as in HSE06. That is also its band gap.", "The transition across r²SCAN's least direct gap, at Γ, is allowed: its Kane energy 2|p|²/m is 8.39 eV, as a mean over polarisations (8.3 across c and 8.6 along c). That is summed over the 3 transitions within about 0.03 eV of the lowest.", "Up to 13 eV, the mean ε₂, smoothed, has peaks of 2.6 at 9.3 eV and 4.2 at 12.4 eV.", "The onsets share the error of HSE06's gap. In our tests on crystals other than halides to which it gave 4 to 6 eV, HSE06 missed 14 measured band gaps by 0.4 eV on average, nearly always too narrow, and 28 edges of absorption by as much, either way."]}, "run_times": {"this_property": ["HSE06 single point (28 atoms, 32 k-points): 21 s on 16 vCPUs (AMD EPYC).", "r²SCAN single point with independent-particle optics, 2 runs (28 atoms, 64 k-points): 27 s (1 k-point for the optics, 46 empty bands) and 8.7 min (67 empty bands) on 4 vCPUs (AMD EPYC).", "Together these used 42 vCPU-minutes."]}}